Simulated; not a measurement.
{"formula": "Y2PdSi3", "space_group": "Imm2", "property": "plasma frequency and Fermi velocity", "method": {"name": "r²SCAN", "program": "The DFT code and BoltzTraP2 26.3.1", "known_error": "In our tests on 28 metals, its plasma frequencies missed the measured ones by 13% in the median and were mostly too high, most of all in the magnets Fe and FeSn, at 1.7 and 2.6 times the measured."}, "notes": ["BoltzTraP2 interpolated the bands from 322 irreducible k-points. The sums over the Fermi surface are at 300 K, without spin–orbit coupling. The plasma frequency is Drude's, unscreened. All electrons are taken to have one mean free path λ, which isn't calculated. Correlations that make electrons heavier are left out."], "caution": "The crystal's structure or ground state is in some doubt; see the notes after the results.", "structure": {"cell": {"a": 3.947, "b": 4.145, "c": 14.227}, "sites": [["Y", "2a", 0, 0, 0], ["Y", "2b", 0, 0.5, 0.26], ["Pd", "2a", 0, 0, 0.5898], ["Si", "2a", 0, 0, 0.4256], ["Si", "2b", 0, 0.5, 0.6706], ["Si", "2b", 0, 0.5, 0.8339]], "relaxed_in": "r²SCAN", "starting_structure": "a guess, made by putting other elements into another crystal's structure, and relaxing or resizing it with learned potentials"}, "values": {"plasma_frequency_eV": 3.78, "rms_fermi_velocity_1e5_m_per_s": 4.82, "resistivity_times_mean_free_path_1e-16_ohm_m2": 18.1, "lowest_plasma_frequency_eV": 3.47, "highest_plasma_frequency_eV": 4.13, "resistivity_times_mean_free_path_along_best_axis_1e-16_ohm_m2": 14.7, "resistivity_times_mean_free_path_along_worst_axis_1e-16_ohm_m2": 22.4}, "ground_state": {"method": "r²SCAN", "program": "dft", "energy_above_hull_meV_per_atom": 56, "magnetic_order": "none"}, "notes_on_the_results": {"notes": ["The plasma frequency is 4.13 eV along a, 3.71 along b and 3.47 along c, with a root mean square of 3.78. On their own k-mesh, these sums have 0.46 states per eV and atom at the Fermi level.", "The resistivity times λ is 14.7 × 10⁻¹⁶ Ω m² along a, 18.9 along b and 22.4 along c, with a harmonic mean of 18.1.", "The remaining notes are on the crystal's structure and ground state.", "The crystal lies 56 meV per atom above another structure of this formula, one from the Materials Project in space group P6/mmm."]}, "run_times": {"this_property": ["r²SCAN single point with band energies (6 atoms, 392 k-points, bands at 130 k-points): 44 s on 4 vCPUs (Intel Xeon).", "r²SCAN single point with band energies, 2 runs (6 atoms, 392 k-points): 22 s (bands at 320 k-points) and 23 s (bands at 322 k-points) on 16 vCPUs (Intel Xeon).", "BoltzTraP2, band interpolation and Boltzmann transport, 2 runs (6 atoms, 3 bands): 4 s (130 irreducible k-points) and 4 s (322 irreducible k-points) on 4 vCPUs (AMD EPYC).", "Together these used 15 vCPU-minutes."]}}